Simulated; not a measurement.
{"formula": "ScGe2TaO8", "space_group": "I-4m2", "property": "spin–orbit splittings at the band edges", "method": {"name": "r²SCAN with spin–orbit coupling", "program": "dft", "known_error": "In our tests on 11 semiconductors with no atom heavier than tellurium, r²SCAN's split-off energies were typically 5% under the measured ones (in Carrier and Wei, arXiv:cond-mat/0403409), while its gaps are usually too narrow, and its spin splittings have had only one test against measurement (Sakano et al., arXiv:1205.3005)."}, "notes": ["The bands, and so the gap, were made self-consistent with spin–orbit coupling, with no atom moved.", "Coordinates of k are in the reciprocal axes of the conventional cell.", "The remaining notes are on the crystal's structure and ground state.", "In a wide-gap oxide of Ti, V, Nb, Ta, Mo or W, the gap in r²SCAN is typically 0 to 15% below the measured edge of absorption, by our tests."], "values": {"r²SCAN_gap_without_the_coupling_eV": 4.36, "r²SCAN_gap_with_the_coupling_eV": 4.33, "valence_top_at": "near k = (0, 0, 0.17)", "conduction_bottom_at": "near k = (0.46, 0.46, 0)", "valence_spin_splitting_meV": 0, "conduction_spin_splitting_meV": 20, "conduction_spin_splitting_coefficient_α_eV_Å": 0.24}, "structure": {"cell": {"a": 6.572, "c": 6.209}, "sites": [["Sc", "2a", 0, 0, 0], ["Ge", "2b", 0, 0, 0.5], ["Ge", "2c", 0, 0.5, 0.25], ["Ta", "2d", 0, 0.5, 0.75], ["O", "8i", 0.1965, 0, 0.3125], ["O", "8i", 0.3163, 0, 0.9526]], "relaxed_in": "r²SCAN", "starting_structure": "a calculated one from the Alexandria database"}, "ground_state": {"method": "r²SCAN", "program": "dft", "energy_above_hull_meV_per_atom": 76, "magnetic_order": "none"}, "notes_on_the_results": {"notes": ["Without the coupling, neither edge is a threefold level that lies clear of the other bands, so no split-off energy is given.", "Spins at the valence edge: the band's two branches lie within 1 meV of each other. The edge lies 0.169 Å⁻¹ from Γ, where time reversal makes them meet, and 1.5 meV higher than the band there. That is more than the splitting, so the edge has been moved by something else, and no linear coefficient describes it.", "Spins at the conduction edge: the band's two branches lie 20 meV apart. The edge lies 0.056 Å⁻¹ from the zone-boundary point k = (0.5, 0.5, 0), where time reversal makes them meet, and 5.1 meV lower than the band there. Near that point they part by 2αk, with a linear coefficient α of 0.24 eV Å along [1 −1 0], 0.18 along [1 1 0], and next to nothing at right angles to both. The spins point towards the point or away from it, in a radial pattern. Their component along any one axis makes up at most 65% of their squared length, with each direction of k weighted by its splitting squared. The points that are equivalent to it, or nearly, have other axes, and over them all the share is 49%. Rashba's pattern makes up 0% of the spins' squared length, with the same weights."]}, "run_times": {"this_property": ["r²SCAN+SOC single point with band energies (12 atoms, 4×4×4 k-mesh, with a search for the band edges over many further k-points): 11 s on 16 vCPUs (AMD EPYC)."]}}